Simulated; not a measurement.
{"title": "CH₃* + H* → CH₄(g), at two bonded surface atoms (Ga–CH₃ and N–H) on In₀.₂₅Ga₀.₇₅N(10-10)", "sort": "recombinative desorption", "process": "epitaxy on In₀.₂₅Ga₀.₇₅N from the vapour, or its doping, pretreatment or contamination", "equation": "CH₃* + H* → CH₄(g)", "surface": "In₀.₂₅Ga₀.₇₅N(10-10): the unreconstructed m-plane. It is clean but for the reacting site. The site is two bonded surface atoms (Ga and N), of which the first bears CH₃ and the second H. In the equation, * marks a group on the surface.", "series": [{"series": "recombinative desorption, as the crystal changes (reaction: CH₃* + H* → CH₄(g); face: (10-10); cover of the other sites: none; site: two bonded surface atoms)", "what_changes": "the crystal", "here": "In₀.₂₅Ga₀.₇₅N, at two bonded surface atoms (Ga–CH₃ and N–H)"}, {"series": "recombinative desorption, as the reaction changes (crystal: In₀.₂₅Ga₀.₇₅N; face: (10-10); cover of the other sites: none; site: two bonded surface atoms)", "what_changes": "the reaction", "here": "CH₃* + H* → CH₄(g), at two bonded surface atoms (Ga–CH₃ and N–H)"}], "method": {"slab": "The slab has 6 atomic layers, and was built at the weighted mean of the r²SCAN+rVV10 lattice constants of GaN and InN. Its atoms are in one fixed random arrangement, apart from the site's, and other arrangements would give other values. Its lowest two layers are held, as is the underside's ending of H. The top's reconstruction and cover were chosen, and weren't tested against others. For this record DFT relaxed all but the 48 held atoms of the slab's 117 (Ga₃₇In₁₁CH₂₀N₄₈), in a periodic cell of 13.07 by 10.61 Å at 90° (1.39 nm²) that is 25 Å high.", "dft": "Plane-wave PAW DFT in our DFT code, with a cutoff of 510 eV (around which the plane waves fade out), a 2×2 mesh of k-points shifted from Γ by 0.5 and 0.5 of a step, Gaussian smearing of 0.02 eV and a dipole correction. Each gas is one molecule in a box, at the same cutoff. Structures were converged on r²SCAN+rVV10's own forces, to 0.03 eV/Å unless a doubt says otherwise, by our optimiser, in which a learned potential only chooses the next point. Each energy is then a single point with a search for lower electronic states, magnetic ones included. The values in HSE06-D3(BJ), rev-vdW-DF2, RPBE and ωB97M-V are such single points on r²SCAN+rVV10's structures, and not those methods' own minima or saddles. RPBE has no dispersion term, so can put a state that dispersion binds, as it does a large adsorbed molecule, far too high.", "search": "Paths were searched with the potential PET-MAD (PET-MAD-S 1.6, learned from r²SCAN without spin), with D3(BJ) added. From 1 choice of reacting atoms it relaxed 96 poses with the bonds half made, tried to climb from 2 of them to saddles, and drove the bonds from 10 other starts, and found 12 paths, repeats included. One of the lowest paths was then tried in DFT. Each saddle has a negative curvature in DFT, and was followed down on both sides. A lower path, or another reaction altogether, may exist.", "zero_point_terms": "They are harmonic, from the vibrations of 11 atoms at and around the reacting bonds, with all the others held. Each is for r²SCAN+rVV10's own states, and needn't suit a method whose value is between others.", "warnings": "The optimiser's points go through the program's interface for dynamics, which can warn of a trajectory's energy whenever the search jumps to an unrelated structure. A real change of electronic state at a given structure shows against its single point, and is then listed as a doubt."}, "known_errors": ["This sort of step missed our check against measurements. Against 6 measured barriers to the desorption of H₂ from Si, Ge and diamond, and of HCl and HBr from Ge, with zero-point terms added and the lowest of our mechanisms for each, r²SCAN+rVV10 was off by 0.33 eV on average (15% of their mean size), and too high in 4. On the same structures the error was 0.34 eV (15%) in HSE06-D3(BJ), 0.43 eV (19%) in rev-vdW-DF2, 0.49 eV (21%) in RPBE. Of 8 differences over 0.3 eV between those cases, r²SCAN+rVV10 had the right sign in 8, and was off by 0.63 eV (39%) on average. Most of the references rest on desorption peaks with an assumed prefactor, and are uncertain by about 15%. The largest misses, on diamond, are each for one mechanism. ", "In 94 random steps of this kind, a second search with two to four times the tries found a path more than 0.1 eV lower, or one with no barrier, in 6, where barriers averaged 1.0 eV. Six slower ones hadn't ended, and neither search can find a mechanism that wasn't among its routes.", "On our structures, mostly of non-metals, VASP's single points repeated 133 of r²SCAN+rVV10's barriers to 0.008 eV on average (1% of their mean size), and 159 reaction energies to 0.012 eV (1%). A finer k-mesh moved such values by under 0.01 eV on average (under 1%), and by 0.17 eV at most.", "Energies are electronic ones, extrapolated to no smearing, with no zero-point, thermal or entropy terms and no spin–orbit coupling. They hold for this slab and coverage, and the slab's size wasn't varied for this case."], "reacting_bonds": {"site_and_mechanism": "the two groups join and leave", "bonds_to_form": ["C114–H113"], "bonds_to_break": ["Ga2–C114", "N6–H113"]}, "outcome": "One saddle was found on the path.", "values": [{"quantity": "barrier", "definition": "The energy of the saddle less that of the surface before the step.", "eV": {"r²SCAN+rVV10": 2.35, "HSE06-D3(BJ)": 2.41, "rev-vdW-DF2": 2.3, "RPBE": 2.33, "ωB97M-V": 2.58}, "agreement": "The slab's 4 methods with dispersion span 0.28 eV, or 12% of r²SCAN+rVV10's value.", "zero_point_term_to_add_eV": {"r²SCAN+rVV10": -0.14}}, {"quantity": "reverse barrier", "definition": "The energy of the saddle less that of the path's end.", "eV": {"r²SCAN+rVV10": 1.03, "HSE06-D3(BJ)": 1.02, "rev-vdW-DF2": 1.05, "RPBE": 1.14, "ωB97M-V": 1.18}, "agreement": "The slab's 4 methods with dispersion span 0.16 eV, or 16% of r²SCAN+rVV10's value.", "zero_point_term_to_add_eV": {"r²SCAN+rVV10": -0.11}}, {"quantity": "reaction energy", "definition": "The energy of the products apart less that of the surface before the step. It's negative where the step releases energy. The surface after is the lowest of 2 relaxed forms.", "eV": {"r²SCAN+rVV10": 1.59, "HSE06-D3(BJ)": 1.68, "rev-vdW-DF2": 1.44, "RPBE": 1.07, "ωB97M-V": 1.68}, "agreement": "The slab's 4 methods with dispersion agree on the sign, and span 0.24 eV, or 15% of r²SCAN+rVV10's value. RPBE, without dispersion, has the same sign as r²SCAN+rVV10.", "zero_point_term_to_add_eV": {"r²SCAN+rVV10": -0.07}}, {"quantity": "reaction energy before anything leaves", "definition": "The energy of the path's end less that of the surface before the step.", "eV": {"r²SCAN+rVV10": 1.33, "HSE06-D3(BJ)": 1.39, "rev-vdW-DF2": 1.24, "RPBE": 1.19, "ωB97M-V": 1.39}, "agreement": "The slab's 4 methods with dispersion agree on the sign, and span 0.15 eV, or 11% of r²SCAN+rVV10's value. RPBE, without dispersion, has the same sign as r²SCAN+rVV10.", "zero_point_term_to_add_eV": {"r²SCAN+rVV10": -0.03}}, {"quantity": "desorption energy of what leaves", "definition": "The energy of the products apart less that of the path's end. It includes the surface's relaxation afterwards, and no barrier to it was searched for.", "eV": {"r²SCAN+rVV10": 0.27, "HSE06-D3(BJ)": 0.29, "rev-vdW-DF2": 0.19, "RPBE": -0.12, "ωB97M-V": 0.29}, "agreement": "The slab's 4 methods with dispersion agree on the sign, and span 0.10 eV, or 37% of r²SCAN+rVV10's value. RPBE, without dispersion, has the opposite sign to r²SCAN+rVV10.", "zero_point_term_to_add_eV": {"r²SCAN+rVV10": -0.04}}], "rate_constants": {"about": "log₁₀ of rates in s⁻¹ over one saddle at one site, by harmonic transition-state theory. Each takes its method's energies, and r²SCAN+rVV10's quantum vibrations of the atoms that the zero-point terms cover, with those under 50 cm⁻¹ raised to that. The spread is that of the methods with dispersion. It isn't the whole error, since tunnelling, other paths, anharmonic motion and the other atoms' entropy are left out. None is given where a barrier is too low for the theory, or from a molecule that the method binds by under 3kT. They haven't been checked against measurements, and aren't rates of growth or etching.", "tables": [{"of": "From the surface before the step over the saddle.", "rates": [{"celsius": 700, "log10_per_second": {"r²SCAN+rVV10": 1.4, "HSE06-D3(BJ)": 1.1, "rev-vdW-DF2": 1.7, "RPBE": 1.5, "ωB97M-V": 0.2}, "spread_in_decades": 1.5}, {"celsius": 900, "log10_per_second": {"r²SCAN+rVV10": 3.4, "HSE06-D3(BJ)": 3.1, "rev-vdW-DF2": 3.6, "RPBE": 3.5, "ωB97M-V": 2.4}, "spread_in_decades": 1.2}, {"celsius": 1100, "log10_per_second": {"r²SCAN+rVV10": 4.8, "HSE06-D3(BJ)": 4.6, "rev-vdW-DF2": 5.0, "RPBE": 4.9, "ωB97M-V": 4.0}, "spread_in_decades": 1.0}]}]}, "states": {"about": "All of these are r²SCAN+rVV10's, unless a key names another method. An atom's number is its place in the cell, and a bonded neighbour is any atom within about 1.3 times the sum of the covalent radii, which at a saddle can be a mere contact. Energies count from the surface before the step, with any arriving gas far away. An imaginary wavenumber is from DFT's curvature along a direction that the optimiser's model gave, so its size is a lower limit. Stiff vibrations are the harmonic ones above 1300 cm⁻¹, of the atoms around the reacting bonds alone. A slab's gap and edges are those of the whole thin slab at its k-points, surface states and underside included, so they aren't the material's own. Those points omit Γ, so they can overstate even the slab's gap, and serve only to compare states. Where a molecule has no bound empty level, its LUMO is a state of its box. The dipole is the whole cell's, and is positive where its positive end is on top.", "in_order": [{"state": "the surface before the step", "is": "a minimum", "energy_eV": 0.0, "lengths_Å": {"C114–H113": 3.03, "Ga2–C114": 1.96, "N6–H113": 1.02}, "stiff_vibrations_per_cm": [1448, 1462, 3014, 3092, 3116, 3448], "bonded_neighbours_Å": {"Ga2": "C114 1.96, N22 1.98, N6 1.99, N23 2.03", "N6": "H113 1.02, Ga26 1.95, Ga2 1.99, In27 2.13", "H113": "N6 1.02", "C114": "H115 1.09, H117 1.09, H116 1.09, Ga2 1.96"}, "bader_charges_e": {"Ga2": 1.56, "N6": -1.46, "H113": 0.35, "C114": -0.42}, "gap_eV": {"r²SCAN+rVV10": 1.99, "HSE06-D3(BJ)": 2.73}, "band_edges_from_the_vacuum_eV": {"r²SCAN+rVV10": {"highest_filled": -5.63, "lowest_empty": -3.64}, "HSE06-D3(BJ)": {"highest_filled": -6.03, "lowest_empty": -3.29}}, "dipole_e_Å": 0.37}, {"state": "the path's start", "is": "a minimum", "energy_eV": 0.0, "lengths_Å": {"C114–H113": 3.04, "Ga2–C114": 1.96, "N6–H113": 1.02}}, {"state": "the saddle", "is": "a saddle", "energy_eV": 2.35, "lengths_Å": {"C114–H113": 1.37, "Ga2–C114": 2.21, "N6–H113": 1.44}, "angles_deg": {"Ga2–C114–H113": 55, "N6–H113–C114": 158}, "imaginary_wavenumber_per_cm": 1503, "stiff_vibrations_per_cm": [1449, 1490, 1697, 2958, 3067, 3134], "bonded_neighbours_Å": {"Ga2": "H113 1.80, N22 1.92, N6 1.92, N23 1.94, C114 2.21", "N6": "Ga26 1.90, Ga2 1.92, In27 2.08", "H113": "C114 1.37, Ga2 1.80", "C114": "H117 1.09, H115 1.09, H116 1.10, H113 1.37, Ga2 2.21"}, "bader_charges_e": {"Ga2": 1.63, "N6": -1.57, "H113": 0.34, "C114": -0.45}, "gap_eV": {"r²SCAN+rVV10": 1.93, "HSE06-D3(BJ)": 2.69}, "dipole_e_Å": 0.41}, {"state": "the path's end", "is": "a minimum", "energy_eV": 1.33, "lengths_Å": {"C114–H113": 1.09, "Ga2–C114": 2.97, "N6–H113": 2.91}, "stiff_vibrations_per_cm": [1328, 1350, 1560, 1562, 2978, 3082, 3105, 3140], "bonded_neighbours_Å": {"Ga2": "N6 1.82, N22 1.92, N23 1.94", "N6": "Ga2 1.82, Ga26 1.89, In27 2.08", "H113": "C114 1.09", "C114": "H115 1.09, H117 1.09, H113 1.09, H116 1.09"}, "bader_charges_e": {"Ga2": 1.57, "N6": -1.56, "H113": -0.01, "C114": -0.04}, "gap_eV": {"r²SCAN+rVV10": 1.91, "HSE06-D3(BJ)": 2.67}, "dipole_e_Å": 0.4}, {"state": "the surface after the step", "is": "a minimum", "bonded_neighbours_Å": {"Ga2": "N6 1.82, N22 1.91, N23 1.94", "N6": "Ga2 1.82, Ga26 1.90, In27 2.08"}, "bader_charges_e": {"Ga2": 1.53, "N6": -1.55}, "gap_eV": {"r²SCAN+rVV10": 1.92, "HSE06-D3(BJ)": 2.68}, "band_edges_from_the_vacuum_eV": {"r²SCAN+rVV10": {"highest_filled": -5.71, "lowest_empty": -3.78}, "HSE06-D3(BJ)": {"highest_filled": -6.09, "lowest_empty": -3.41}}, "dipole_e_Å": 0.27}, {"state": "the leaving gas", "is": "a molecule of CH₄", "lengths_Å": {"C114–H113": 1.09}, "bonded_neighbours_Å": {"H113": "C114 1.09", "C114": "H116 1.09, H113 1.09, H115 1.09, H117 1.09"}, "bader_charges_e": {"H113": -0.01, "C114": 0.02}, "homo_lumo_gap_eV": {"r²SCAN+rVV10": 9.74, "HSE06-D3(BJ)": 10.18}}]}, "structures": {"about": "Positions in Å of the reacting groups and the atoms that hold them, with the vacuum along +z. The slab is periodic in its plane, so two bonded atoms may be printed a cell apart. The minima and saddles are r²SCAN+rVV10's.", "the path's start": "Ga2 4.86 2.59 14.45; N6 4.66 4.57 14.32; N22 3.24 1.89 13.54; N23 6.53 2.15 13.39; Ga26 3.11 5.26 13.34; In27 6.54 5.20 13.55; H113 4.53 4.86 15.29; C114 5.08 2.06 16.32; H115 4.24 2.41 16.93; H116 5.12 0.97 16.40; H117 6.00 2.47 16.74", "the saddle": "Ga2 4.86 2.68 14.14; N6 4.68 4.59 14.32; N22 3.23 1.87 13.52; N23 6.55 2.11 13.39; Ga26 3.16 5.26 13.40; In27 6.51 5.24 13.58; H113 4.74 3.82 15.54; C114 4.92 2.73 16.35; H115 4.07 2.93 17.00; H116 4.93 1.63 16.22; H117 5.85 2.99 16.86", "the path's end": "Ga2 4.84 2.79 14.04; N6 4.69 4.58 14.32; N22 3.24 1.87 13.54; N23 6.54 2.11 13.40; Ga26 3.17 5.25 13.41; In27 6.52 5.24 13.58; H113 5.51 2.80 16.47; C114 5.55 1.73 16.73; H115 5.14 1.62 17.73; H116 4.96 1.11 16.05; H117 6.58 1.39 16.71"}, "run_times": ["relaxations with the learned potential PET-MAD and D3(BJ) (117 atoms): 33 s on 8 vCPUs (AMD EPYC).", "search for the step's paths with the learned potential PET-MAD and D3(BJ) (117 atoms): 772 s on 16 vCPUs (Intel Xeon).", "r²SCAN+rVV10 relaxation in our DFT code, with the learned potential PET-MAD choosing the steps, 3 runs (112 to 117 atoms): 82 to 101 s each on 16 vCPUs (AMD EPYC, Intel Xeon).", "r²SCAN+rVV10 single point in our DFT code, with a search for lower electronic states, 7 runs (112 to 117 atoms): 117 to 476 s each on 16 vCPUs (AMD EPYC, Intel Xeon).", "r²SCAN+rVV10 search for saddles and their ends in our DFT code, with the learned potential PET-MAD choosing the steps (117 atoms): 465 s on 16 vCPUs (AMD EPYC).", "r²SCAN+rVV10 relaxation of a molecule in our DFT code, with the learned potential PET-MAD choosing the steps (5 atoms): 20 s on 8 vCPUs (AMD EPYC).", "r²SCAN+rVV10 single point of a molecule in our DFT code, with a search for lower electronic states (5 atoms): 19 s on 8 vCPUs (AMD EPYC 9755).", "rev-vdW-DF2 single point of a molecule in our DFT code, with a search for lower electronic states (5 atoms): 12 s on 8 vCPUs (AMD EPYC 9755).", "RPBE single point of a molecule in our DFT code, with a search for lower electronic states (5 atoms): 7 s on 8 vCPUs (AMD EPYC 9755).", "HSE06-D3(BJ) single point of a molecule in our DFT code, with a search for lower electronic states (5 atoms): 39 s on 8 vCPUs (Intel Xeon).", "ωB97M-V single point of a molecule in our DFT code, with a search for lower electronic states (5 atoms): 31 s on 8 vCPUs (AMD EPYC).", "rev-vdW-DF2 single point in our DFT code, with a search for lower electronic states (117 atoms): 619 s on 16 vCPUs (Intel Xeon).", "RPBE single point in our DFT code, with a search for lower electronic states (117 atoms): 448 s on 16 vCPUs (Intel Xeon).", "HSE06-D3(BJ) single point in our DFT code, with a search for lower electronic states (117 atoms): 31 s on one H100.", "ωB97M-V single point in our DFT code, with a search for lower electronic states (117 atoms): 72 s on one H100.", "rev-vdW-DF2 single points on 3 structures in our DFT code, with a search for lower electronic states (117 atoms): 426 s on 16 vCPUs (Intel Xeon).", "RPBE single points on 3 structures in our DFT code, with a search for lower electronic states (117 atoms): 788 s on 16 vCPUs (Intel Xeon).", "HSE06-D3(BJ) single points on 3 structures in our DFT code, with a search for lower electronic states (117 atoms): 74 s on one H100.", "ωB97M-V single points on 3 structures in our DFT code, with a search for lower electronic states (117 atoms): 196 s on one H100.", "r²SCAN+rVV10 force constants by finite differences in our DFT code, 4 runs (112 to 117 atoms): 970 to 3,570 s each on 16 vCPUs (Intel Xeon).", "r²SCAN+rVV10 force constants by finite differences in our DFT code (5 atoms): 71 s on 8 vCPUs (AMD EPYC 9755)."]}